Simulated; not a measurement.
{"formula": "SrNiAsH", "space_group": "P4/nmm", "property": "relaxed structure and formation energy", "method": {"name": "r²SCAN", "program": "dft", "known_error": "On compounds other than oxides and halides in our tests, it missed measured formation enthalpies by 0.06 eV per atom and volumes by 1.6% on average. Its competing phases and elements may have used any of our builds. Put on one zero, their energies agreed within 0.13 meV per atom in nine of ten, but about one magnetic run in fifty ended in another state."}, "notes": ["A learned potential took the relaxation's first steps, and DFT finished it. No distortion of lower symmetry was looked for, except any that an order of spins or orbitals brings, so the crystal may be unstable against one.", "The hull is built from a list of measured and predicted phases of these elements, in the same method. Most of those were relaxed by a learned potential and then loosely by DFT, which in a few left the potential's cell as it was.", "In our tests the cohesive energies of 22 transition metals missed by 0.4 eV per atom on average, and a compound carries its elements' errors in proportion.", "The states at the Fermi level are averaged over about 0.1 eV.", "The formation energy leaves out zero-point energy, which matters with so much hydrogen.", "Our list of phases has no other structure of this formula, so none was compared."], "structure": {"origin_choice": 2, "cell": {"a": 4.093, "c": 8.221}, "sites": [["Sr", "2c", 0.25, 0.25, 0.3341], ["Ni", "2a", 0.75, 0.25, 0], ["As", "2c", 0.25, 0.25, 0.8614], ["H", "2b", 0.75, 0.25, 0.5]], "relaxed_in": "r²SCAN", "before_relaxation": {"source": "a calculated one from the Alexandria database", "space_group": "P4/nmm", "origin_choice": 2, "cell": {"a": 4.12, "c": 8.196}, "sites": [["Sr", "2c", 0.25, 0.25, 0.3346], ["Ni", "2a", 0.75, 0.25, 0], ["As", "2c", 0.25, 0.25, 0.8568], ["H", "2b", 0.75, 0.25, 0.5]]}}, "values": {"formation_energy_eV_per_atom": -0.738, "energy_above_hull_meV_per_atom": 0, "cohesive_energy_eV_per_atom": 3.65, "band_gap_eV": 0.0, "states_at_fermi_level_per_eV_per_atom": 0.42, "unenhanced_sommerfeld_coefficient_mJ_per_K2_per_mol_of_atoms": 0.99, "density_g_per_cm3": 5.36, "volume_Å3_per_atom": 17.21, "magnetic_order": "none", "dimensions_of_bonding": 3, "is_polar": false, "nearest_neighbours_Å": {"Ni–As": 2.34, "Sr–H": 2.46}, "neighbours": {"Sr": "4 H at 2.46 Å and 4 As at 3.31 Å [SrH₄As₄ square antiprism; 1 more As at 3.89 Å]", "Ni": "4 As at 2.34 Å and 4 Ni at 2.89 Å [NiAs₄ tetrahedron, angles 104 to 122°]", "As": "4 Ni at 2.34 Å and 4 Sr at 3.31 Å", "H": "4 Sr at 2.46 Å"}, "shortest_distances_of_other_pairs_Å": {"Sr–Ni": 3.42, "Sr–Sr": 3.98}, "lowest_mixture_of_other_formulas": [{"formula": "SrNi5As3", "space_group": "Cmcm", "share_of_atoms": 0.375, "formation_energy_eV_per_atom": -0.551, "structure_is_from": "the Materials Project"}, {"formula": "Sr2NiH6", "space_group": "Cmce", "share_of_atoms": 0.375, "formation_energy_eV_per_atom": -0.534, "structure_is_by_analogy": true}, {"formula": "SrAs", "space_group": "P-62m", "share_of_atoms": 0.25, "formation_energy_eV_per_atom": -1.291, "structure_is_from": "the Materials Project"}], "energy_above_that_mixture_meV_per_atom": -8}, "notes_on_the_results": {"notes": ["Through its 4 As and 4 H, Sr shares faces with 4 Sr, edges with 4 Sr and 4 Ni, and corners with 4 Sr and 8 Ni. Through its 4 As, Ni shares edges with 4 Sr and 4 Ni, and corners with 8 Sr and 4 Ni (Ni–As–Ni 122°).", "The formation energy is relative to fcc Sr (ferromagnetic in r²SCAN, unlike the real metal; the moments lower that metal by about 8 meV per Sr atom), ferromagnetic fcc Ni, black As (not its usual form) and H₂ molecules.", "The relaxed crystal is itself among the listed phases, one from Alexandria.", "No lower state came from starting with parallel or opposed spins."]}, "run_times": {"relaxation_and_ground_state": ["The learned potential PET-OMat, first guess at the structure, which DFT may not use (8 atoms): 9 s on 4 vCPUs (Intel Xeon).", "r²SCAN single point, 10 runs: from 8 s (8 atoms, 216 k-points, light settings) to 25 s (16 atoms, 144 k-points, spin-polarised, light settings) on 4 vCPUs (Intel Xeon), summing to 2.3 min.", "r²SCAN single point, 2 runs (16 atoms, spin-polarised, light settings): 9 s (147 k-points) and 9 s (108 k-points) on 16 vCPUs (Intel Xeon).", "r²SCAN relaxation (8 atoms, 294 k-points, 5 steps): 18 s on 4 vCPUs (Intel Xeon).", "r²SCAN single point with band energies (8 atoms, 300 k-points, bands at 160 k-points): 14 s on 4 vCPUs (Intel Xeon).", "Together these used 17 vCPU-minutes."]}}